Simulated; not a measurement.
{"formula": "BiGaTeO6", "space_group": "P-31c", "property": "electronic permittivity and Born charges", "method": {"name": "HSE06 perturbation theory, with the ions held, on the structure from r²SCAN", "program": "dft", "known_error": "In our tests of HSE06 on 19 crystals without moments, the electronic permittivity was typically 2% from the measured one, and at worst 35% too low."}, "notes": ["The indices and the reflectance, at normal incidence, hold well below the gap and above the vibrations, and the polarisability is by Clausius and Mossotti's relation. A single permittivity is a mean over directions, and the single index and the reflectance follow from the mean electronic permittivity. The principal indices are listed lowest first, and the birefringence is their spread.", "Tensors have x along a and y in the plane of a and b, and a Born tensor is that of the atom at its site's listed position, with a row for each direction of the field.", "The structure's stability wasn't tested in HSE06.", "The values leave out spin–orbit coupling.", "The remaining notes are on the crystal's structure and ground state.", "With spin–orbit coupling a gap in r²SCAN is usually too narrow, so it needn't be nearer the real one than the gap without."], "values": {"electronic_permittivity": 4.43, "refractive_index": 2.1, "principal_refractive_indices": [2.102, 2.102, 2.108], "birefringence": 0.006, "reflectance_below_the_gap": 0.127, "electronic_polarisability_Å3_per_formula_unit": 14.7, "electronic_permittivity_tensor": [[4.42, 0, 0], [0, 4.42, 0], [0, 0, 4.44]], "born_charges_e": [{"site": "Bi", "mean": 5.15, "tensor": [[4.81, -0.28, 0], [0.28, 4.81, 0], [0, 0, 5.83]]}, {"site": "Ga", "mean": 3.32, "tensor": [[3.61, 0, 0], [0, 3.61, 0], [0, 0, 2.74]]}, {"site": "Te", "mean": 5.48, "tensor": [[5.6, 0, 0], [0, 5.6, 0], [0, 0, 5.23]]}, {"site": "O", "mean": -2.33, "tensor": [[-2.03, 0.11, 0.47], [-0.04, -2.65, -1.18], [0.36, -1.11, -2.3]]}]}, "structure": {"cell": {"a": 5.164, "c": 10.015}, "sites": [["Bi", "2b", 0, 0, 0], ["Ga", "2c", "1/3", "2/3", 0.25], ["Te", "2d", "2/3", "1/3", 0.25], ["O", "12i", 0.0075, 0.3743, 0.6427]], "relaxed_in": "r²SCAN", "starting_structure": "a calculated one from the Alexandria database"}, "ground_state": {"method": "r²SCAN", "program": "dft", "energy_above_hull_meV_per_atom": 0, "magnetic_order": "none"}, "notes_on_the_results": {"notes": ["The remaining notes are on the crystal's structure and ground state.", "Without spin–orbit coupling, a wide gap in r²SCAN of an oxide of Bi is typically within about 10% of the measured edge of absorption."]}, "run_times": {"this_property": ["HSE06 single point (18 atoms, 12 k-points): 12 s on 16 vCPUs (Intel Xeon).", "HSE06 DFPT permittivity and Born charges with their ground state (18 atoms, 12 k-points, further k-points of its own for the field's response): 67 s on 16 vCPUs (Intel Xeon).", "Together these used 21 vCPU-minutes."]}}